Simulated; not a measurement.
{"formula": "BiInO3", "space_group": "Pna2_1", "property": "point defect", "of": {"defect": "interstitial In"}, "method": {"name": "r²SCAN supercell at one k-point, searched from several starting structures in PBEsol, relaxed in VASP, given its energies by single points in our DFT code, corrected for its size, and set against HSE06's band edges", "program": "VASP 6.6.1 for the supercells' structures, with our DFT code for their energies, our DFT code for the band edges and the permittivity, and pydefect 0.10.1 for the correction", "known_error": "This sort of defect wasn't checked systematically, but donors' levels deeper than 0.1 eV were 0.4 eV from measured ones on average, and anion vacancies' 0.6 eV; formation energies were 0.5 eV off for Schottky and Frenkel pairs, nearly all in halides, and a like calculation of neutral oxygen vacancies was 0.8 eV off. All those tests but the oxygen vacancies' had VASP's energies for the supercells, and not our DFT code's. The cells weren't relaxed again in our DFT code, which would usually change the energies only slightly. A capture's relaxation and emission peak are more sensitive to that."}, "notes": ["Charges from +3 to +1 were calculated, in a supercell of 80 atoms whose images lie 11.2 Å apart. There, at one mean-value k-point, away from Γ, VASP relaxed nine defect structures with PBEsol, and then, with r²SCAN, the best at each charge that the defect held. A relaxation stops, often at its first step in the second functional, once it is predicted to gain under 4 meV more in the first or 8 meV in the second, and that gain is counted. One that runs out of steps may have up to 50 meV left. The size correction (after Kumagai and Oba) uses a static permittivity of 18 to 79 by axis.", "Each charge's spin was chosen in PBEsol, at a k-point that splits degenerate levels, so a higher one may be the true one. Only its likeliest places were calculated, so a lower one may have been missed. Only the nearest neighbours are listed, so longer bonds may be left out. In such a compound of Bi, HSE06's gap may be too wide as well as too narrow, and the levels' depths err with it. The edges' error also passes into the formation energies of charged states, and of those with a shallow or localised carrier.", "The remaining notes are on the crystal's structure and ground state.", "With spin–orbit coupling a gap in r²SCAN is usually too narrow, so it needn't be nearer the real one than the gap without."], "caution": "Some of these results are doubtful; see the notes after them.", "structure": {"cell": {"a": 5.965, "b": 5.624, "c": 8.436}, "sites": [["Bi", "4a", 0.062, 0.0049, 0], ["In", "4a", 0.0023, 0.5023, 0.2208], ["O", "4a", 0.0457, 0.611, 0.4619], ["O", "4a", 0.1671, 0.163, 0.2254], ["O", "4a", 0.2045, 0.197, 0.6427]], "relaxed_in": "r²SCAN", "starting_structure": "a calculated one from the Materials Project"}, "values": {"host_band_gap_eV": 4.18, "stable_charges": [3, 1], "further_charges_may_be_stable": true, "transition_levels": [{"charges": "+3/+1", "above_valence_band_eV": 2.65, "below_conduction_band_eV": 1.52}], "formation_energy_with_fermi_level_at_valence_band_top_eV": {"+3": -2.01, "+2": 0.96, "+1": 3.3}, "formation_energy_with_fermi_level_in_mid_gap_eV": 4.26, "growth_for_these_energies": {"favours_the_defect": "most", "chemical_potentials_from_elements_at_0_K_eV": {"In": -1.42}, "in_equilibrium_with": ["the phases into which the crystal would decompose, in its place", "elemental Bi", "solid In₂O₃ from the Materials Project"]}, "opposite_growth": {"chemical_potentials_from_elements_at_0_K_eV": {"In": -2.98}, "in_equilibrium_with": ["the phases into which the crystal would decompose, in its place", "O₂ gas at 1000 K and 1 bar", "solid Bi₂O₃ from the Materials Project"], "adds_to_formation_energy_eV": 1.56}, "capture_of_a_carrier": {"charge_before": 1, "captures": "hole", "zero_phonon_line_eV": 2.34, "relaxation_energy_eV": 0.76, "mean_phonon_energy_meV": 51, "huang_rhys_factor": 14.9, "classical_barrier_to_nonradiative_capture_eV": 0.82, "emission_peak_if_radiative_eV": 1.58, "emission_width_at_300_K_eV": 0.53}}, "ground_state": {"method": "r²SCAN", "program": "our DFT code", "energy_above_hull_meV_per_atom": 29, "magnetic_order": "none"}, "notes_on_the_results": {"notes": ["Aligned by the mean electrostatic potential, HSE06's valence-band top lies 0.54 eV below r²SCAN's, and its conduction-band bottom 0.18 eV above r²SCAN's, whose gap is 3.45 eV with the supercell's settings. These values leave out spin–orbit coupling, which narrows the ground state's gap by 0.41 eV. Unless it is said below, a deep level stays put while those edges move, so its depth changes by that edge's shift.", "The formation energies and levels are from single points in our DFT code with r²SCAN, at the same k-point, on the structures that VASP relaxed: the perfect cell's and the defect's at charges of +3, +2 and +1. The elements' energies are our DFT code's too, as the chemical potentials are. The structures, the spins, the orbitals that decide which states count, the band masses and the relaxation that follows a capture are VASP's. So are r²SCAN's own gap and band edges above, and the energy by which the perfect crystal traps a carrier, which therefore compares only roughly with the energies here.", "The level (+3/+1) takes more than one electron at once (negative U), and there the charge +2 lies 0.31 eV higher. It isn't known whether the defect can turn negative.", "At a charge of +3, it has 5 O at 2.04 to 2.34 Å, and one Bi atom has moved 0.8 Å away from it. At a charge of +1, it has 5 O at 2.14 to 2.41 Å and 1 Bi at 2.61 Å, and one Bi atom has moved 1.3 Å away from it.", "These energies put the crystal 29 meV per atom above its competing phases of other formulas, which is within the functional's error, so it is taken as level with them, which narrows the chemical potentials' range or fixes them. From its element at 0 K, whatever else that would form, it costs 1.42 eV less.", "At a charge of +1 the defect can capture a hole from the valence-band top, which frees 2.34 eV. The atoms then move, by 2.7 amu^½ Å in mass-weighted distance, and give 0.76 eV to phonons, so the emission peaks at 1.58 eV. Of that relaxation, 0.27 eV is the correction for the cell's size, mostly for the ions' polarisation beyond it. The motion and its forces are only those within the cell. By the forces that set off that motion, the phonons' mean energy is 51 meV, and so the Huang–Rhys factor is 15. That makes the band 0.46 eV wide at half its height in the cold, and 0.53 eV at 300 K. The two states' parabolas cross 0.82 eV up, which is the classical barrier to capture without light. Any error in HSE06's gap passes into these energies. This capture is at the level (+2/+1), 2.34 eV above the valence-band top and 1.84 eV below the conduction-band bottom. That isn't among the levels above, since the state at a charge of +2 misses being stable by 0.31 eV where it comes nearest. In that state, with one unpaired electron and 48% of the atoms' spin on one Bi and one In, it has 5 O at 2.10 to 2.34 Å, and one Bi atom has moved 1.3 Å away from it. Stiff modes rule the phonons' mean energy, so the Huang–Rhys factor is a lower bound. The hole is taken from its band's edge, though by this method it first traps itself in this crystal, by 0.46 eV, which would lower the zero-phonon line by as much. In our tests in GaN, this method's emission peaks were 0.15 to 0.9 eV too low.", "These further numbers aren't settled. With a calculated band mass of 0.9 free-electron masses, a hydrogen-like model would bind the electron at a charge of 0 by under 0.01 eV.", "No charge more negative than +1 was calculated. The defect may rearrange again to take more carriers, so which of those are stable isn't known.", "These numbers aren't settled, and are only for information. With the Fermi level at the valence-band top, the formation energy came out at 7.47 eV or less at a charge of 0. A bound isn't a run's energy, but that of the next charge with a weakly bound carrier added.", "O₂ is taken as no richer than at 1000 K and 1 bar, and all else is at 0 K. With the Fermi level less than 0.67 eV above the valence-band top its energy is below zero, so it would form until it had pushed the Fermi level back.", "The remaining notes are on the crystal's structure and ground state.", "Without spin–orbit coupling, a wide gap in r²SCAN of an oxide of Bi is typically within about 10% of the measured edge of absorption."]}, "run_times": {"this_property": ["Our DFT code, r²SCAN single point, 5 runs: from 16 s (20 atoms, 36 k-points) to 1.7 min (81 atoms, 1 k-point, spin-polarised, charged cell) on 4 vCPUs, summing to 4.2 min.", "Our DFT code, HSE06 single point with band energies (20 atoms, 24 k-points, bands at 7 k-points): 2.0 min on 16 vCPUs (AMD EPYC).", "Our DFT code, r²SCAN single point with band energies (20 atoms, 64 k-points, bands at 4 k-points): 19 s on 4 vCPUs (AMD EPYC).", "Our DFT code, r²SCAN DFPT Γ-point phonons, permittivity and Born charges with their ground state (20 atoms, 36 k-points, further k-points of its own for the field's response): 62 s on 16 vCPUs (AMD EPYC).", "pydefect, finite-size charge corrections, 14 runs: 2 to 3 s each on 4 vCPUs, summing to 33 s.", "Its runs, timed or not, include those on the perfect crystal, and any on an element, but not those behind its hull of competing phases."]}}